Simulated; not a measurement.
{"formula": "LaMg2N2", "space_group": "P-3m1", "property": "relaxed structure and formation energy", "method": {"name": "r²SCAN", "program": "dft", "known_error": "On compounds other than oxides and halides in our tests, it missed measured formation enthalpies by 0.06 eV per atom and volumes by 1.6% on average. Its competing phases and elements may have used any of our builds. Put on one zero, their energies agreed within 0.13 meV per atom in nine of ten, but about one magnetic run in fifty ended in another state."}, "notes": ["A learned potential took the relaxation's first steps, and DFT finished it. No distortion of lower symmetry was looked for, except any that an order of spins or orbitals brings, so the crystal may be unstable against one.", "The hull is built from a list of measured and predicted phases of these elements, in the same method. Most of those were relaxed by a learned potential and then loosely by DFT, which in a few left the potential's cell as it was.", "The states at the Fermi level are averaged over about 0.1 eV.", "The formation energy is relative to double hcp La, hcp Mg and N₂ molecules.", "Our list of phases has no other structure of this formula, so none was compared."], "structure": {"cell": {"a": 3.561, "c": 6.49}, "sites": [["La", "1a", 0, 0, 0], ["Mg", "2d", "1/3", "2/3", 0.3687], ["N", "2d", "1/3", "2/3", 0.7134]], "relaxed_in": "r²SCAN", "before_relaxation": {"source": "a calculated one from the Open Quantum Materials Database", "space_group": "P-3m1", "cell": {"a": 3.568, "c": 6.445}, "sites": [["La", "1a", 0, 0, 0], ["Mg", "2d", "1/3", "2/3", 0.3678], ["N", "2d", "1/3", "2/3", 0.7155]]}}, "values": {"formation_energy_eV_per_atom": -0.926, "energy_above_hull_meV_per_atom": 149, "cohesive_energy_eV_per_atom": 4.31, "band_gap_eV": 0.0, "states_at_fermi_level_per_eV_per_atom": 0.26, "unenhanced_sommerfeld_coefficient_mJ_per_K2_per_mol_of_atoms": 0.61, "density_g_per_cm3": 5.02, "volume_Å3_per_atom": 14.25, "magnetic_order": "none", "dimensions_of_bonding": 3, "is_polar": false, "nearest_neighbours_Å": {"Mg–N": 2.12, "La–N": 2.77}, "neighbours": {"La": "6 N at 2.77 Å, 6 Mg at 3.15 Å and 6 La at 3.56 Å [LaN₆ octahedron, angles 80 to 100°]", "Mg": "4 N (3 at 2.12 and 1 at 2.24 Å), 3 Mg at 2.67 Å and 3 La at 3.15 Å [MgN₄ tetrahedron, angles 105 to 114°]", "N": "4 Mg (3 at 2.12 and 1 at 2.24 Å) and 3 La at 2.77 Å"}, "lowest_mixture_of_other_formulas": [{"formula": "Mg3N2", "space_group": "Ia-3", "share_of_atoms": 0.525, "formation_energy_eV_per_atom": -0.922, "structure_is_from": "the Materials Project"}, {"formula": "LaN", "space_group": "I4mm", "share_of_atoms": 0.38, "formation_energy_eV_per_atom": -1.531, "structure_is_from": "our own calculations"}, {"formula": "La2Mg17", "space_group": "P6_3/mmc", "share_of_atoms": 0.095, "formation_energy_eV_per_atom": -0.093, "structure_is_from": "the Materials Project"}], "energy_above_that_mixture_meV_per_atom": 149}, "notes_on_the_results": {"notes": ["Through its 6 N, La shares edges with 6 La and 6 Mg, and corners with 12 Mg. Through its 4 N, Mg shares edges with 3 La and 3 Mg, and corners with 6 La and 6 Mg (Mg–N–Mg 114°).", "The LaN in the mixture lies 12 meV per atom below a measured form, which is in space group Fm-3m (COD 1537959).", "No lower state came from starting with parallel or opposed spins. The first, coarse run had moments, which died in the relaxation."]}, "run_times": {"relaxation_and_ground_state": ["The learned potential PET-MAD, first guess at the structure, which DFT may not use (5 atoms): 17 s on 4 vCPUs (AMD EPYC).", "r²SCAN single point, 7 runs: from 7 s (5 atoms, 576 k-points, light settings) to 14 s (10 atoms, 288 k-points, spin-polarised, light settings) on 4 vCPUs (Intel Xeon), summing to 72 s.", "r²SCAN single point, 2 runs (10 atoms, 288 k-points, spin-polarised, light settings): 5 s each on 16 vCPUs (AMD EPYC).", "r²SCAN relaxation, 2 runs (5 atoms, 576 k-points, spin-polarised, 7 steps): 7 to 8 s each on 16 vCPUs (AMD EPYC).", "r²SCAN single point with band energies (5 atoms, 726 k-points, bands at 330 k-points): 12 s on 4 vCPUs (Intel Xeon).", "Together these used 13 vCPU-minutes."]}}